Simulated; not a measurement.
{"formula": "Ti3Ni2Ir", "space_group": "Cmmm", "property": "electric field gradients and quadrupole couplings", "method": {"name": "r²SCAN", "program": "our DFT code", "known_error": "These runs use our DFT code's usual PAW data, as the ground state did."}, "notes": ["The gradients are for atoms at rest. Vzz is the tensor's principal value of largest size. A coupling is the size of eQVzz/h, for the isotope's tabulated quadrupole moment Q (Stone, IAEA, INDC(NDS)-0833, 2021). A site's number counts its element's sites in the structure's order.", "Spin–orbit coupling is left out, which can move the gradients at and beside Ir. In our tests it moved some heavy elements' by next to nothing, and Bi's in Bi₂Se₃ by over half.", "The gradients are those of the magnetic state, whose order, uneven filling of the orbitals or slight distortion can give a site a gradient or an asymmetry that the structure's symmetry forbids. Where it makes a site's atoms differ, the largest is given. An NQR line leaves out the hyperfine field of that order, which would split it."], "caution": "Some of these results are doubtful; see the notes after them.", "structure": {"cell": {"a": 4.312, "b": 13.231, "c": 2.923}, "sites": [["Ti", "2a", 0, 0, 0], ["Ti", "4i", 0, 0.3245, 0], ["Ni", "4j", 0, 0.1491, 0.5], ["Ir", "2c", 0.5, 0, 0.5]], "relaxed_in": "r²SCAN", "starting_structure": "a calculated one from the Alexandria database"}, "values": {"sites": {"Ti1": {"Vzz_1e21_V_per_m2": 1.82, "asymmetry": 0.99, "isotope": "49Ti", "quadrupole_coupling_size_MHz": 10.8, "highest_NQR_line_MHz": 2.08}, "Ti2": {"Vzz_1e21_V_per_m2": -1.0, "asymmetry": 0.72, "isotope": "49Ti", "quadrupole_coupling_size_MHz": 5.96, "highest_NQR_line_MHz": 1.21}, "Ni": {"Vzz_1e21_V_per_m2": -0.58, "asymmetry": 0.68, "isotope": "61Ni", "quadrupole_coupling_size_MHz": 2.26, "highest_NQR_line_MHz": 1.21}, "Ir": {"Vzz_1e21_V_per_m2": -11.2, "asymmetry": 0.7, "Vzz_axis": "along b", "isotope": "191Ir", "quadrupole_coupling_size_MHz": 222, "highest_NQR_line_MHz": 120}}}, "ground_state": {"method": "r²SCAN", "program": "our DFT code", "energy_above_hull_meV_per_atom": 36, "magnetic_order": "antiferromagnetic", "kind_of_order_is_decided_in_this_method": false}, "notes_on_the_results": {"notes": ["By Löwdin's projections in our DFT code, Ir's d orbitals hold 7.98 electrons, and dxy + dx²−y² − (dxz + dyz)/2 − dz² is −0.04, with z along the axis of Vzz. These counts move charge from anions to cations, so they compare only between sites with like neighbours, and to about 0.03 electron. A positive imbalance makes Vzz more positive, but uneven p orbitals, which aren't counted, often outweigh it.", "The gradient at Ir is less sure than the known error says.", "The gradient at Ni is less sure than the known error says. In our repeats of gradients over 0.3 × 10²¹ V/m² that passed our other checks, our DFT code's and VASP's sizes differed by over a quarter at 17 of 48 sites of Ni, against 4% of the sites of most other elements.", "At Ti1, Ti2 and Ni, a coarser mesh of k-points may change the gradient by up to a quarter, or by 0.04 × 10²¹ V/m² where it is small.", "Where the asymmetry is near 1, Vzz's sign and axis say little.", "The remaining notes are on the crystal's structure and ground state.", "The magnetic order is undecided, since the lowest states are too close to rank with confidence. Only some starts reach its moments, and DFT often gives such a metal moments that the real one lacks, so this one's may not be real."]}, "run_times": {"this_property": ["Our DFT code, r²SCAN single point with electric field gradients (12 atoms, 1,120 k-points, spin-polarised): 90 s on 16 vCPUs (Intel Xeon).", "Our DFT code, r²SCAN single point with electric field gradients on a coarser k-mesh as a check (12 atoms, 540 k-points, spin-polarised): 1.7 min on 16 vCPUs (Intel Xeon).", "Our DFT code, r²SCAN single point (12 atoms, 528 k-points, spin-polarised): 52 s on 16 vCPUs (AMD EPYC).", "Together these used 65 vCPU-minutes."]}}